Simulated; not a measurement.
{"formula": "YCu3O4", "space_group": "Pm-3n", "property": "plasma frequency and Fermi velocity", "method": {"name": "r²SCAN+U (U = 3 eV on Cu)", "program": "The DFT code and BoltzTraP2 26.3.1", "known_error": "In our tests on 28 metals, its plasma frequencies missed the measured ones by 13% in the median and were mostly too high, most of all in the magnets Fe and FeSn, at 1.7 and 2.6 times the measured."}, "notes": ["BoltzTraP2 interpolated the bands from 60 irreducible k-points. The sums over the Fermi surface are at 300 K, without spin–orbit coupling. The plasma frequency is Drude's, unscreened. All electrons are taken to have one mean free path λ, which isn't calculated. Correlations that make electrons heavier are left out.", "These figures depend on the U, and this method can leave a real Mott insulator metallic.", "These are the figures of the magnetic order that is given, and can change much with that order.", "The remaining notes are on the crystal's structure and ground state.", "r²SCAN+U can choose the wrong magnetic order, or give one to a crystal that really has none."], "caution": "The crystal's structure or ground state is in some doubt; see the notes after the results.", "structure": {"cell": {"a": 5.611}, "sites": [["Y", "2a", 0, 0, 0], ["Cu", "6c", 0.25, 0, 0.5], ["O", "8e", 0.25, 0.25, 0.25]], "relaxed_in": "r²SCAN+U (U = 3 eV on Cu)", "starting_structure": "a calculated one from the Alexandria database"}, "values": {"plasma_frequency_eV": 1.99, "rms_fermi_velocity_1e5_m_per_s": 2.68, "resistivity_times_mean_free_path_1e-16_ohm_m2": 36.1, "spin_polarisation_of_current_percent": -100}, "ground_state": {"method": "r²SCAN+U", "program": "dft", "energy_above_hull_meV_per_atom": 89, "magnetic_order": "ferromagnetic", "kind_of_order_is_decided_in_this_method": false}, "notes_on_the_results": {"notes": ["The mean plasma frequency is 0.00 eV for the majority spin and 1.99 eV for the minority spin, which add in squares. In these sums the two spins have 0.00 and 0.23 states per eV and atom. With one relaxation time, the current's spin polarisation is 100%, in favour of the minority spin.", "The remaining notes are on the crystal's structure and ground state.", "The magnetic order is undecided, since the lowest states are too close to rank with confidence.", "The crystal comes out as a metal with its U, which suits insulators: a U favours moments, and an order of charges or orbitals that would open a gap can be missed."]}, "run_times": {"this_property": ["r²SCAN+U single point with band energies, 3 runs (16 atoms, 500 k-points, spin-polarised): from 10 s (bands at 28 k-points) to 32 s (bands at 320 k-points) on 16 vCPUs (AMD EPYC), summing to 55 s.", "BoltzTraP2, band interpolation and Boltzmann transport, 2 runs (16 atoms, 8 bands): 3 s (28 irreducible k-points) and 4 s (60 irreducible k-points) on 4 vCPUs (AMD EPYC).", "Together these used 15 vCPU-minutes."]}}